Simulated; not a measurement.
{"formula": "Ba4Se2BrCl", "space_group": "P2/m", "property": "relaxed structure and formation energy", "method": {"name": "r²SCAN+rVV10", "program": "dft"}, "notes": ["A learned potential took the relaxation's first steps, and DFT finished it. No distortion of lower symmetry was looked for, except any that an order of spins or orbitals brings, so the crystal may be unstable against one.", "The hull is built from a list of measured and predicted phases of these elements, in the same method. Most of those were relaxed by a learned potential and then loosely by DFT, which in a few left the potential's cell as it was.", "The states at the Fermi level are averaged over about 0.1 eV.", "A label such as Ba1 counts that element's sites, in the structure's order.", "The formation energy is relative to bcc Ba, trigonal Se, solid Br₂ and Cl₂ molecules.", "Our list of phases has no other structure of this formula, so none was compared."], "values": {"formation_energy_eV_per_atom": -2.234, "energy_above_hull_meV_per_atom": 31, "cohesive_energy_eV_per_atom": 4.37, "band_gap_eV": 0.0, "states_at_fermi_level_per_eV_per_atom": 0.43, "unenhanced_sommerfeld_coefficient_mJ_per_K2_per_mol_of_atoms": 1.01, "density_g_per_cm3": 4.96, "volume_Å3_per_atom": 34.45, "magnetic_order": "none", "dimensions_of_bonding": 3, "is_polar": false, "nearest_neighbours_Å": {"Ba–Se": 3.19, "Ba–Cl": 3.28, "Ba–Br": 3.31}, "neighbours": {"Ba1": "3 Se (2 at 3.19 and 1 at 3.23 Å), 1 Cl at 3.28 Å and 2 Br at 3.31 Å [BaSe₃ClBr₂ octahedron]", "Ba2": "3 Se (1 at 3.19 and 2 at 3.23 Å), 2 Cl at 3.28 Å and 1 Br at 3.32 Å [BaSe₃Cl₂Br octahedron]", "Se1": "6 Ba at 3.23 Å", "Se2": "6 Ba at 3.19 Å", "Br": "6 Ba (4 at 3.31 and 2 at 3.32 Å)", "Cl": "6 Ba at 3.28 Å"}, "lowest_mixture_of_other_formulas": [{"formula": "Ba6Se5Br", "space_group": "C2/m", "share_of_atoms": 0.6, "formation_energy_eV_per_atom": -2.335, "structure_is_from": "Alexandria"}, {"formula": "BaBrCl", "space_group": "Pnma", "share_of_atoms": 0.225, "formation_energy_eV_per_atom": -2.83, "structure_is_from": "the Materials Project"}, {"formula": "Ba", "share_of_atoms": 0.1}, {"formula": "BaCl2", "space_group": "Pnma", "share_of_atoms": 0.075, "formation_energy_eV_per_atom": -3.03, "structure_is_from": "the Materials Project"}], "energy_above_that_mixture_meV_per_atom": 31}, "structure": {"cell": {"a": 7.896, "b": 4.63, "c": 8.018, "beta": 109.9}, "sites": [["Ba", "2m", 0.2386, 0, 0.7427], ["Ba", "2n", 0.241, 0.5, 0.2507], ["Se", "1a", 0, 0, 0], ["Se", "1f", 0, 0.5, 0.5], ["Br", "1e", 0.5, 0.5, 0], ["Cl", "1g", 0.5, 0, 0.5]], "relaxed_in": "r²SCAN+rVV10", "before_relaxation": {"source": "a calculated one from the Alexandria database", "space_group": "P2/m", "cell": {"a": 8.112, "b": 4.691, "c": 8.115, "beta": 109.51}, "sites": [["Ba", "2m", 0.233, 0, 0.7415], ["Ba", "2n", 0.2349, 0.5, 0.2479], ["Se", "1a", 0, 0, 0], ["Se", "1f", 0, 0.5, 0.5], ["Br", "1e", 0.5, 0.5, 0], ["Cl", "1g", 0.5, 0, 0.5]]}}, "notes_on_the_results": {"notes": ["Through its 3 Se, 2 Br and 1 Cl, Ba1 shares edges with 12 Ba, and corners with 6 Ba (Ba–Se/Cl/Br–Ba 180°). Through its 3 Se, 1 Br and 2 Cl, Ba2 shares edges with 12 Ba, and corners with 6 Ba (Ba–Se/Cl/Br–Ba 180°).", "No moments survive from a start with parallel spins."], "on_the_method": {"known_error": "On compounds with a large volume per atom in our tests, it missed measured formation enthalpies by 0.06 eV per atom and volumes by 1.7% on average. Its competing phases and elements may have used any of our builds. Put on one zero, their energies agreed within 0.13 meV per atom in nine of ten, but about one magnetic run in fifty ended in another state."}}, "run_times": {"relaxation_and_ground_state": ["The learned potential PET-MAD, first guess at the structure, which DFT may not use (8 atoms): 14 s on 4 vCPUs (Intel Xeon).", "r²SCAN+rVV10 single point, 2 runs (8 atoms): 11 s (120 k-points, light settings) and 16 s (36 k-points, spin-polarised) on 4 vCPUs (Intel Xeon).", "r²SCAN+rVV10 single point, 2 runs (8 atoms): 13 s (336 k-points) and 14 s (120 k-points, spin-polarised, light settings) on 16 vCPUs (Intel Xeon).", "r²SCAN+rVV10 relaxation (8 atoms, 140 k-points, 6 steps): 21 s on 16 vCPUs (Intel Xeon).", "r²SCAN+rVV10 single point with band energies (8 atoms, 168 k-points, bands at 258 k-points): 16 s on 16 vCPUs (Intel Xeon).", "Together these used 20 vCPU-minutes."]}}